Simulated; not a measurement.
{"formula": "CaTe2O5", "space_group": "P2_1/c", "property": "relaxed structure and ground state", "method": {"name": "PBE+D3", "program": "dft", "in_general": "The crystal is relaxed with density functional theory in a plane-wave PAW code, using PBE+D3, with spin. That is PBE, a GGA functional, with the D3(BJ) correction for dispersion forces. DFT starts from a learned potential's guess (PET-MAD or PET-OMat) where that lies near the starting structure, and from the starting structure too where the guess goes far. A few collinear magnetic orders are tried wherever a moment survives, and the relaxation keeps the starting symmetry unless such an order lowers it. All this is at 0 K, for perfectly ordered crystals, without zero-point energy, spin–orbit coupling or a Hubbard U."}, "values": {"volume_Å3_per_atom": 16.81, "density_g_per_cm3": 4.63, "formation_energy_eV_per_atom": -1.677, "band_gap_eV": 3.24, "least_direct_gap_eV": 3.31, "magnetic_order": "none"}, "structure": {"cell": {"a": 9.418, "b": 5.688, "c": 11.107, "beta": 115.28}, "sites": [["Ca", "4e", 0.0197, 0.1985, 0.14], ["Te", "4e", 0.2665, 0.6762, 0.2252], ["Te", "4e", 0.3491, 0.1489, 0.4901], ["O", "4e", 0.1151, 0.6502, 0.5878], ["O", "4e", 0.1492, 0.4984, 0.2952], ["O", "4e", 0.1996, 0.5262, 0.847], ["O", "4e", 0.229, 0.1025, 0.6034], ["O", "4e", 0.4796, 0.6074, 0.0943]], "relaxed_in": "PBE+D3", "starting_structure": "a measured one from the Crystallography Open Database", "before_relaxation": {"space_group": "P2_1/c", "cell": {"a": 9.382, "b": 5.709, "c": 11.132, "beta": 115.11}, "sites": [["Ca", "4e", 0.0191, 0.2031, 0.139], ["Te", "4e", 0.264, 0.678, 0.2205], ["Te", "4e", 0.3491, 0.1447, 0.4904], ["O", "4e", 0.1183, 0.6442, 0.5884], ["O", "4e", 0.1455, 0.5105, 0.2882], ["O", "4e", 0.203, 0.5176, 0.8467], ["O", "4e", 0.2264, 0.0903, 0.5982], ["O", "4e", 0.4774, 0.6062, 0.0903]]}}, "measured": ["Measured at an unlisted temperature: a = 9.382 Å, b = 5.709 Å, c = 11.132 Å and β = 115.11° (Weil and Stöger, Acta Crystallographica C, 2008; COD 2016767). The relaxed volume is 0.3% smaller. In the measured cell, the relaxed fractional coordinates put every atom within 0.10 Å of its measured place."], "notes_on_the_results": {"notes": ["Relaxed CaTe₂O₅: space group P2_1/c, 32 atoms in the primitive cell, 16.81 Å³ per atom, 4.63 g/cm³", "Neighbours: Ca has 7 O at 2.31 to 2.64 Å. Te1 has 4 O (3 at 1.87 to 2.01 and 1 at 2.41 Å). Te2 has 4 O at 1.89 to 2.20 Å. O1 and O2 have 1 Te at 1.87 to 1.89 Å and 2 Ca at 2.31 to 2.36 Å. O3 has 2 Te at 1.89 and 2.41 Å and 2 Ca at 2.54 and 2.64 Å. O4 has 2 Te at 2.01 and 2.04 Å (122° apart) and 1 Ca at 2.45 Å. O5 has 2 Te at 1.94 and 2.20 Å (103° apart). The shortest Ca–Ca distance is 3.73 Å.", "Formation energy: −1.677 eV per atom, from fcc Ca (space group Fm-3m), trigonal Te (space group P3_121) and O₂ molecules.", "Magnetism: no moments survive from a start with parallel spins.", "Band gap (PBE+D3): 3.24 eV, indirect, from a point near k = (0.5, 0.27, 0) to Γ. The least direct gap is 3.31 eV, at Γ. Here k is in the reciprocal axes of the conventional cell."]}, "run_times": {"this_calculation": ["The learned potential PET-MAD, first guess at the structure, which DFT may not use (32 atoms): 17 s on 4 vCPUs (AMD EPYC).", "PBE+D3 single point (32 atoms, 16 k-points, spin-polarised): 41 s on 4 vCPUs (Intel Xeon).", "PBE+D3 single point (32 atoms, 80 k-points): 17 s on 16 vCPUs (AMD EPYC).", "PBE+D3 relaxation (32 atoms, 16 k-points, 9 steps): 44 s on 16 vCPUs (AMD EPYC).", "PBE+D3 single point with band energies (32 atoms, 16 k-points, bands at 56 k-points): 43 s on 16 vCPUs (AMD EPYC).", "PBE+D3 single point with band energies (32 atoms, 16 k-points, bands at 13 k-points): 26 s on 4 vCPUs (Intel Xeon).", "s-dftd3, D3 dispersion energies at several volumes (32 atoms): 1 s on 4 vCPUs (AMD EPYC).", "Together these used 33 vCPU-minutes."]}}